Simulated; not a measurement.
{"formula": "CrOCl", "space_group": "Pmmn", "property": "relaxed structure and ground state", "method": {"name": "PBEsol", "program": "dft", "in_general": "The crystal is relaxed with density functional theory in a plane-wave PAW code, using PBEsol, a GGA functional, with spin. DFT starts from a learned potential's guess (PET-MAD or PET-OMat) where that lies near the starting structure, and from the starting structure too where the guess goes far. A few collinear magnetic orders are tried wherever a moment survives, and the relaxation keeps the starting symmetry unless such an order lowers it. All this is at 0 K, for perfectly ordered crystals, without zero-point energy, spin–orbit coupling, a Hubbard U or long-range dispersion forces."}, "caution": "Some of these results are doubtful; see the notes after them.", "structure": {"origin_choice": 2, "cell": {"a": 3.128, "b": 3.84, "c": 8.176}, "sites": [["Cr", "2a", 0.25, 0.25, 0.1022], ["O", "2b", 0.25, 0.75, 0.0531], ["Cl", "2b", 0.25, 0.75, 0.6921]], "relaxed_in": "PBEsol", "starting_structure": "a calculated one from the Materials Project", "before_relaxation": {"space_group": "Pmmn", "origin_choice": 2, "cell": {"a": 3.19, "b": 3.867, "c": 7.952}, "sites": [["Cr", "2a", 0.25, 0.25, 0.106], ["O", "2b", 0.25, 0.75, 0.0522], ["Cl", "2b", 0.25, 0.75, 0.6814]]}}, "values": {"volume_Å3_per_atom": 16.37, "density_g_per_cm3": 3.5, "formation_energy_eV_per_atom": -1.603, "band_gap_eV": 1.15, "least_direct_gap_eV": 1.23, "magnetic_order": "antiferromagnetic", "net_spin_moment_μB_per_formula_unit": 0.0, "largest_atomic_spin_moment_μB": 2.31}, "notes_on_the_results": {"notes": ["Relaxed CrOCl: space group Pmmn, 6 atoms in the primitive cell, 16.37 Å³ per atom, 3.50 g/cm³", "Neighbours: Cr has 4 O (2 at 1.96 and 2 at 2.01 Å) and 2 Cl at 2.30 Å [CrO₄Cl₂ octahedron, angles 83 to 102°]. O has 4 Cr (2 at 1.96 and 2 at 2.01 Å). Cl has 2 Cr at 2.30 Å (86° apart). The shortest Cr–Cr distance is 2.99 Å.", "The strongest bonds, judged by their lengths, form layers, and the shortest contact between those is Cl–Cl at 4.00 Å.", "Formation energy: −1.603 eV per atom, from bcc Cr (space group Im-3m), O₂ molecules and Cl₂ molecules.", "Magnetism: antiferromagnetic, with no net moment. Spins are opposed in half of the Cr–Cr pairs at 2.99 Å and in all at 3.13 Å. The spins form alternating (102) layers, 2.5 Å apart. The pairs that O bridges at over 140° are Cr–O–Cr at 3.84 Å (156°), all parallel. The moments within atomic spheres, whose radii are about 0.4 of each atom's shortest bond and so grow with it, are Cr ±2.31 μB.", "This is the lowest state found from nine collinear starts. On the structure relaxed from parallel spins, rougher runs with fewer k-points give the states these energies in meV per Cr, by the share of Cr–Cr pairs that are opposed: this order (half at 3.00 Å, none at 3.83 Å and half at 6.95 Å), −5.5; 1/4 at 3.00 Å, none at 3.83 Å and 1/4 at 6.95 Å, −4.7; parallel, 0; none at 3.00 Å, none at 3.83 Å and all at 6.95 Å, 0.0; half at 3.00 Å, all at 3.83 Å and half at 6.95 Å, +28. With each relaxed and with the full k-points, this state lies 11.6 meV per Cr below parallel spins. The list leaves out further states, from +5.5 up.", "By our own fit to the orders' energies, the couplings compete. So a non-collinear order, which this search leaves out, is likely to be lower on the undistorted crystal, although this order's distortion can make up for that.", "This order strains the crystal by up to 0.2% and shifts atoms by up to 0.02 Å, which is averaged out in the structure above.", "Band gap (PBEsol): 1.15 eV, indirect. The least direct gap is 1.23 eV. That is in the zone of the magnetic cell, which is twice as large as the crystal's primitive cell and folds its bands."]}, "run_times": {"this_calculation": ["PBEsol single point, 15 runs: from 3 s (6 atoms, 80 k-points, spin-polarised) to 9 s (24 atoms, 36 k-points, spin-polarised, light settings) on 4 vCPUs (AMD EPYC), summing to 72 s.", "PBEsol relaxation, 4 runs (6 atoms, spin-polarised): from 9 s (378 k-points, 2 steps) to 16 s (180 k-points, 10 steps) on 4 vCPUs (AMD EPYC), summing to 43 s.", "PBEsol relaxation, 2 runs (12 atoms, spin-polarised): 6 s (180 k-points, 2 steps) and 8 s (54 k-points, 10 steps) on 16 vCPUs (AMD EPYC).", "PBEsol single point with band energies, 2 runs (12 atoms, 180 k-points, spin-polarised): 8 s (bands at 118 k-points) and 20 s (bands at 35 k-points) on 16 vCPUs (AMD EPYC).", "PBEsol single point with band energies (12 atoms, 180 k-points, bands at 10 k-points, spin-polarised): 9 s on 4 vCPUs (AMD EPYC).", "Together these used 19 vCPU-minutes."]}}